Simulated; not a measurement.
{"film": "amorphous In–Ga–Zn oxide (In:Ga:Zn = 1:3:2)", "defect": "an oxygen vacancy", "method": "Plane-wave PAW DFT in VASP 6.6.1, with the potentials In_d, Ga_d_GW, Zn, O and H, at 450 eV, in a periodic amorphous cell of about 72 metal atoms, made self-consistent at the one k-point (¼, ¼, ¼). Each run begins with a rough one in PBEsol, which in a charged cell gives a BRMIX warning, as it starts from neutral atoms. Every run is a single point at a structure that r²SCAN relaxed in our DFT code, in a cell that a learned potential had quenched. A defect's structure is a minimum from a search about one site. It needn't be the lowest there, nor its charge the stable one. The cell has one defect for about 100 O, and a uniform background cancels any charge. Its O are matched to the perfect film's by the least movement, which also names any vacant site, and a distance from the defect is from the nearest of that site and its H. The O K edge is the absorption of X-rays by one O's 1s electron, in the dipole approximation, as the mean of three polarisations. The cell is made self-consistent, without spin, with a whole 1s electron or half of one taken from that O and from the cell, in the meta-GGA r²SCAN or LAK. With that density held, the empty levels are found at four special k-points. A line's energy is its level, plus the cost in total energy of the whole hole in the same functional, plus one constant for each method, which puts crystalline ZnO's highest peak at 537.6 eV, the median of seven published spectra, which span 1.1 eV. Lines are Gaussians, 1 eV wide at half height, and there are no vibrations or excitations of a second electron. Everything is for 528 to 548 eV. The edge is where the cross-section first reaches 0.25 Mb, the mean energy is weighted by it, and a peak is a maximum that stands out by 3% of the highest. An initial-state shift is the depth of r²SCAN's 1s level with no hole, less the mean in the perfect cell. For that, the levels of the half of the atoms that lie furthest from the defect are aligned with the perfect cell's. The O is the hydroxyl's, or at a vacancy the one within 4 Å whose level the vacancy changes most, up or down. It's compared with the O at the same site of the perfect film. A film's spectrum would be the mean over all its O. In, Ga and Zn count as bonded to O within 2.65, 2.35 and 2.5 Å, and to H within 2.45, 2.2 and 2.25, and H to O within 1.3.", "film's_making": "The film is modelled by 8 cubic, periodic and stoichiometric cells of 168 atoms, with no surface and no hydrogen of their own. A learned potential cooled each from a melt, at 10 K/ps from 1,900 to 700 K, at no pressure. r²SCAN relaxed the cells to zero pressure, though a cube keeps a shear stress of about 1 GPa, and aged them: it put a vacancy (neutral, and +2) or a proton at each O, or a hydride beside each metal atom, relaxed, undid that and relaxed again, and kept any form that was over 0.04 eV lower with no O–O or metal–metal bond. A wider search can still find lower ones. A sputtered or ALD film isn't made so, and its structure may differ.", "known_errors": "At three sites in r²SCAN with a whole hole, a 3×3×3 mesh in place of the four k-points changed the cross-section by 1% on average, and moved the edge and peaks by at most 0.1 eV, though a faint peak can come or go. No larger cell was tried, and no second code has repeated a spectrum.", "lab_check": "Six measured peaks of crystalline β-Ga₂O₃, In₂O₃ and Mg(OH)₂ were compared with our nearest ones. On the scale that we had fixed beforehand, from the highest peaks of ZnO and MgO, r²SCAN's with a whole hole were 1.0 eV off on average, or 30% of the peaks' spacing, which misses our bar of 15%. That matched different peaks of MgO, so after seeing the spectra we set the scale here on ZnO alone. On it the miss is 0.5 eV (15%) with a whole hole in either functional, which is no fresh test. Half a hole does as well on the oxides, but gives no separate first peak in the hydroxide. The heights weren't checked, and we found no measured spectrum of a film like these or of a defect.", "series": "O K edges: oxygen vacancies in amorphous In–Ga–Zn oxide (In:Ga:Zn = 1:3:2)", "cell": {"name": "cell 5, site 123", "atoms_with_no_defect": "In12 Ga36 Zn24 O96", "side_Å": 12.89, "film's_density_g/cm³": 5.48}, "charge": "0", "metals_about_the_vacant_site_in_the_perfect_film": "InGa2", "atoms_within_4_Å_of_the_defect_or_described_below,_by_their_numbers_in_this_cell,_xyz_in_Å": "the vacant site: 0.00 0.00 0.00; Ga 15: -0.09 -1.71 -0.40; In 3: -1.09 0.08 1.41; O 113: 1.14 -1.59 -1.86; O 127: -2.00 1.82 0.50; O 126: 1.68 -2.12 0.66; Ga 17: 2.70 -0.62 0.61; O 125: -1.55 -1.85 -1.60; O 142: 2.21 0.65 1.86; O 74: -0.78 -2.74 0.98; O 118: 0.13 2.80 -1.53; Ga 18: -2.81 -0.52 -1.57; O 165: -2.16 1.07 -2.26; Zn 65: 1.99 -0.07 -2.65; O 144: -0.12 0.47 3.29; Ga 34: -1.66 2.65 -1.15; O 128: 3.22 0.26 -0.92; O 82: -3.81 -0.40 -0.07; Ga 35: 1.60 -0.08 3.53; Zn 64: 0.72 -3.04 2.33; O 147: 0.66 0.84 -3.85", "O": "atom 74", "is": "the most changed O within 4 Å", "neighbours_(and_how_many_O_each_metal_has)": "Ga at 1.80 Å (4 O), Ga at 1.86 Å (4 O), Zn at 2.05 Å (5 O)", "from_the_defect_Å": 3.01, "in_the_perfect_film": "Ga at 1.88 Å (4 O), Ga at 1.96 Å (5 O), In at 2.20 Å (5 O), Zn at 2.37 Å (5 O)", "moved_from_there_Å": 0.63, "initial-state_shift_in_r²SCAN_eV": -0.77, "of_which_the_change_from_the_perfect_film_eV": -0.92, "absorption_in_the_perfect_film": {"cross-section_in_Mb_at_every_0.5_eV_from_528_eV": {"r²SCAN, whole hole": "0.00 0.00 0.00 0.00 0.00 0.00 0.02 0.07 0.18 0.39 0.73 1.06 1.10 0.98 0.83 0.72 0.78 0.83 0.66 0.50 0.47 0.50 0.52 0.61 0.70 0.73 0.74 0.71 0.66 0.59 0.52 0.47 0.38 0.30 0.29 0.31 0.32 0.30 0.30 0.32 0.33", "r²SCAN, half a hole": "0.00 0.00 0.00 0.00 0.00 0.01 0.05 0.11 0.21 0.36 0.63 0.92 1.06 1.05 0.92 0.84 0.97 0.97 0.75 0.66 0.65 0.60 0.59 0.65 0.73 0.79 0.86 0.91 0.87 0.79 0.74 0.63 0.48 0.39 0.38 0.38 0.35 0.35 0.36 0.36 0.39", "LAK, whole hole": "0.00 0.00 0.00 0.00 0.00 0.00 0.02 0.08 0.20 0.45 0.82 1.07 1.04 0.91 0.75 0.67 0.76 0.80 0.61 0.46 0.44 0.47 0.50 0.60 0.68 0.72 0.71 0.67 0.63 0.57 0.51 0.46 0.38 0.30 0.29 0.30 0.30 0.29 0.30 0.32 0.33"}, "peaks_in_eV_(and_Mb)": {"r²SCAN, whole hole": "533.8 (1.12), 536.4 (0.84), 540.9 (0.75)", "r²SCAN, half a hole": "534.2 (1.07), 536.2 (1.01), 541.5 (0.91)", "LAK, whole hole": "533.6 (1.09), 536.3 (0.81), 540.7 (0.73)"}, "edge_eV": {"r²SCAN, whole hole": 532.2, "r²SCAN, half a hole": 532.16, "LAK, whole hole": 532.12}, "mean_energy_eV": {"r²SCAN, whole hole": 538.7, "r²SCAN, half a hole": 539.01, "LAK, whole hole": 538.67}}, "absorption_with_the_defect": {"cross-section_in_Mb_at_every_0.5_eV_from_528_eV": {"r²SCAN, whole hole": "0.00 0.00 0.00 0.00 0.01 0.04 0.10 0.20 0.32 0.39 0.45 0.59 0.77 0.90 0.92 0.86 0.70 0.55 0.46 0.50 0.61 0.68 0.63 0.61 0.70 0.81 0.82 0.74 0.60 0.50 0.46 0.40 0.38 0.41 0.44 0.46 0.47 0.43 0.41 0.42 0.40", "r²SCAN, half a hole": "0.00 0.00 0.00 0.01 0.04 0.08 0.14 0.23 0.31 0.36 0.43 0.57 0.73 0.88 1.01 0.96 0.75 0.56 0.50 0.56 0.69 0.74 0.69 0.70 0.82 0.94 0.99 0.90 0.75 0.67 0.59 0.49 0.48 0.51 0.54 0.57 0.53 0.49 0.50 0.48 0.45", "LAK, whole hole": "0.00 0.00 0.00 0.00 0.01 0.05 0.12 0.24 0.35 0.40 0.48 0.63 0.80 0.86 0.84 0.78 0.63 0.50 0.45 0.51 0.61 0.64 0.59 0.59 0.69 0.78 0.77 0.68 0.56 0.48 0.44 0.41 0.39 0.40 0.43 0.45 0.45 0.41 0.41 0.42 0.39"}, "peaks_in_eV_(and_Mb)": {"r²SCAN, whole hole": "534.9 (0.92), 538.5 (0.68), 540.8 (0.82), 545.8 (0.47)", "r²SCAN, half a hole": "535.1 (1.01), 538.4 (0.74), 540.9 (0.99), 545.5 (0.57)", "LAK, whole hole": "534.5 (0.86), 538.4 (0.65), 540.7 (0.79), 545.7 (0.46)"}, "edge_eV": {"r²SCAN, whole hole": 531.71, "r²SCAN, half a hole": 531.6, "LAK, whole hole": 531.55}, "mean_energy_eV": {"r²SCAN, whole hole": 539.21, "r²SCAN, half a hole": 539.47, "LAK, whole hole": 539.14}}, "change_from_the_perfect_film_eV": {"edge": {"r²SCAN, whole hole": -0.49, "r²SCAN, half a hole": -0.56, "LAK, whole hole": -0.57}, "mean energy": {"r²SCAN, whole hole": 0.51, "r²SCAN, half a hole": 0.46, "LAK, whole hole": 0.48}}, "run_times": ["r²SCAN ground state, with core levels and field gradients, in VASP, 2 runs (167 to 168 atoms): 504 to 708 s each on 16 vCPUs (AMD EPYC, Intel Xeon).", "r²SCAN single point with a core hole, and its absorption at that density, in VASP, 2 runs (167 to 168 atoms): 2,010 to 2,525 s each on 16 vCPUs (Intel Xeon).", "r²SCAN single point with half a core hole, and its absorption at that density, in VASP, 2 runs (167 to 168 atoms): 1,635 to 3,329 s each on 16 vCPUs (AMD EPYC, Intel Xeon).", "LAK single point with a core hole, and its absorption at that density, in VASP, 2 runs (167 to 168 atoms): 2,369 to 2,522 s each on 16 vCPUs (Intel Xeon).", "LAK ground state, with core levels and field gradients, in VASP, 2 runs (167 to 168 atoms): 762 to 1,014 s each on 16 vCPUs (Intel Xeon)."]}